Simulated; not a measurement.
{"formula": "La5PtGa2", "space_group": "Pbam", "property": "plasma frequency and Fermi velocity", "method": {"name": "r²SCAN", "program": "The DFT code and BoltzTraP2 26.3.1", "known_error": "In our tests on 28 metals, its plasma frequencies missed the measured ones by 13% in the median and were mostly too high, most of all in the magnets Fe and FeSn, at 1.7 and 2.6 times the measured."}, "notes": ["BoltzTraP2 interpolated the bands from 1386 irreducible k-points. The sums over the Fermi surface are at 300 K, without spin–orbit coupling. The plasma frequency is Drude's, unscreened. All electrons are taken to have one mean free path λ, which isn't calculated. Correlations that make electrons heavier are left out."], "structure": {"cell": {"a": 7.888, "b": 12.689, "c": 4.808}, "sites": [["La", "2a", 0, 0, 0], ["La", "4g", 0.1507, 0.2906, 0], ["La", "4h", 0.1851, 0.5781, 0.5], ["Pt", "2c", 0, 0.5, 0], ["Ga", "4h", 0.071, 0.8336, 0.5]], "relaxed_in": "r²SCAN", "starting_structure": "a calculated one from the Alexandria database"}, "values": {"plasma_frequency_eV": 2.1, "rms_fermi_velocity_1e5_m_per_s": 2.12, "resistivity_times_mean_free_path_1e-16_ohm_m2": 25.6, "lowest_plasma_frequency_eV": 1.83, "highest_plasma_frequency_eV": 2.41, "resistivity_times_mean_free_path_along_best_axis_1e-16_ohm_m2": 18.9, "resistivity_times_mean_free_path_along_worst_axis_1e-16_ohm_m2": 35.3}, "ground_state": {"method": "r²SCAN", "program": "dft", "energy_above_hull_meV_per_atom": 33, "magnetic_order": "none"}, "notes_on_the_results": {"notes": ["The plasma frequency is 2.41 eV along c, 2.02 along a and 1.83 along b, with a root mean square of 2.10. On their own k-mesh, these sums have 1.13 states per eV and atom at the Fermi level.", "The resistivity times λ is 18.9 × 10⁻¹⁶ Ω m² along c, 27.9 along a and 35.3 along b, with a harmonic mean of 25.6."]}, "run_times": {"this_property": ["r²SCAN single point with band energies, 10 runs (16 atoms, 120 k-points): from 22 s (bands at 36 k-points) to 84 s (bands at 693 k-points) on 16 vCPUs (AMD EPYC), summing to 9.3 min.", "BoltzTraP2, band interpolation and Boltzmann transport, 5 runs (16 atoms): from 3 s (12 bands, 36 irreducible k-points) to 16 s (13 bands, 1,386 irreducible k-points) on 4 vCPUs (AMD EPYC), summing to 31 s.", "Together these used 2.5 vCPU-hours."]}}